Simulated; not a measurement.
{"material": "Fm-3m Au(111) on P6/mmm LaGa₂(0001)", "family": "joints between two conductors", "design": {"substrate": "LaGa2", "film": "Au", "fit": 1}, "method": "One abrupt interface between two stoichiometric slabs in vacuum, at 0 K, with the film strained to the substrate. Indices are on the axes of each space group's standard setting. Each crystal was relaxed beforehand in r²SCAN+rVV10 in VASP. The learned potential PET-MAD ranked its faces and endings, and with D3 chose the arrangement, and but for magnetic metals and some other magnets set the film's thinning and inner displacements and each slab's far face, which DFT holds as they are. r²SCAN+rVV10 in our DFT code (PAW, 480 eV, dipole correction) relaxed up to 6 Å on each side of the interface, and the same atoms of each slab alone, for up to three pairs of endings. The values are those of the pair with the highest work of separation less the cost of its two cuts, which is the potential's less what the bare slabs gain in DFT.", "check_against_measurements": {"summary": "The works were compared with published values for 30 pairs. The 6 pairs of solid elements, whose values rest on estimated surface energies, were 0.27 J/m² off (root mean square), but the 24 of a metal on a carbide, nitride or boride, mostly measured as liquid drops and then raised by 28% (the median by which the solid metals' calculated surface energies exceed their liquids' measured surface tensions), were 1.3 J/m² too high on average, and their differences hardly beat predicting none (1.15 against 1.26 J/m²). The work functions of 41 faces, nearly all of elements, were 0.31 eV off, and 0.11 eV too low on average. Works between other compounds, and the distance, are unchecked. About a fifth of the library was added after this comparison: most of its magnets, ordered alloys and semimetals, every crystal of over 24 atoms, and those with Pr, Nd or a noble gas.", "properties": {"work of separation": {"bar": "missed, with an error in a change of 1.18 J/m², against a bar of 0.45 and 1.44 for predicting no change", "least_change_taken_as_resolved": "1.45 J/m²"}, "contact potential": {"bar": "missed, with an error in a change of 0.41 eV, against a bar of 0.30 and 0.82 for predicting no change", "least_change_taken_as_resolved": "0.45 eV"}}}, "warnings": ["Nothing tests how far the two crystals would react in time, or whether this interface could be grown. Other faces, endings or oxygen contents can give very different values."], "substrate": {"formula": "LaGa2", "space_group": "P6/mmm", "lattice_lengths_A": [4.283, 4.283, 4.457], "face": "(0001)", "cells_in_the_ending": 1, "outer_planes_before_relaxing": "La, Ga₂ at 2.2 Å", "on_the_relaxed_bare_face": "each element's outermost atom lies at a depth of 0.0 Å for La and 2.0 Å for Ga", "bare_work_function_eV": 3.45}, "film": {"formula": "Au", "space_group": "Fm-3m", "lattice_lengths_A": [4.112, 4.112, 4.112], "face": "(111)", "cells_in_the_ending": 1, "outer_planes_before_relaxing": "Au, Au at 2.4 Å", "note": "The lattice lengths are the unstrained crystal's, and the bare levels the strained film's.", "bare_work_function_eV": 5.25}, "fit": "9 cells of Au(111) on 4 of LaGa₂(0001), with [1-10] along [11-20], in 63.5 Å² and 81 atoms; the film is strained by −1.8% and −1.8% in the plane and +2.5% along its normal", "values": {"work_of_separation_J_per_m2": 2.78, "shortest_distance_across_A": 2.93, "contact_potential_eV": 1.8}, "standard_errors": {}, "definitions": {"work_of_separation_J_per_m2": "The energy to part the interface into two relaxed slabs, with the film still strained.", "shortest_distance_across_A": "The shortest distance between an atom of the substrate and one of the film.", "contact_potential_eV": "The film's work function less the substrate's, on the bare faces that join."}, "search": ["the learned potential PET-MAD, with D3's dispersion, relaxed 32 placings of 2 pairs of endings, and has a work of separation of 2.72 J/m² for this one", "LaGa₂ ends, before relaxing and in one cell of its face, in La, Ga₂ at 2.2 Å"], "other_endings": ["in the same DFT with LaGa₂ ending in Ga₂, La at 2.2 Å, which ranks 0.57 J/m² behind: contact potential +0.92 eV and work of separation 2.25 J/m², with a bare work function of 4.33 eV for LaGa₂ and Au–Ga nearest across (its joined cell's furthest atom, of Ga, moved 0.24 Å)"], "bonding": "shortest distance across 2.93 Å (Au–La, the film's atom first); contacts within 1.17 times their covalent radii and 0.7 Å of both atoms' shortest: Au–La 23.6 per nm² at 2.93–3.63 Å", "structure": {"cell_A": [[8.566, 0.0, 0.0], [-4.283, 7.419, 0.0], [0.0, 0.0, 38.4]], "symbols": "Ga Ga La Ga Ga La Ga Ga La Ga Ga La Ga Ga La Ga Ga La Ga Ga La Ga Ga La Ga Ga La Ga Ga La Ga Ga La Ga Ga La Au Au Au Au Au Au Au Au Au Au Au Au Au Au Au Au Au Au Au Au Au Au Au Au Au Au Au Au Au Au Au Au Au Au Au Au Au Au Au Au Au Au Au Au Au", "substrate_atoms": 36, "positions_from_the_learned_potential_A": [[0.0, 2.46, 7.64], [2.14, 1.23, 7.64], [-4.28, 7.42, 9.53], [-0.0, 2.47, 11.7], [2.14, 1.24, 11.7], [0.01, 0.0, 13.89], [0.0, 2.48, 16.26], [2.14, 1.24, 15.94], [8.52, 0.07, 18.29], [-2.14, 6.17, 7.64], [0.0, 4.94, 7.64], [-2.14, 3.71, 9.53], [-2.14, 6.18, 11.7], [-0.0, 4.95, 11.7], [-2.13, 3.72, 13.88], [-2.16, 6.19, 16.28], [-0.0, 4.96, 15.91], [-2.13, 3.7, 18.22], [4.29, 2.46, 7.64], [6.43, 1.23, 7.64], [0.01, 7.42, 9.53], [4.28, 2.47, 11.7], [6.42, 1.24, 11.7], [4.29, 0.0, 13.88], [4.29, 2.48, 16.2], [6.43, 1.24, 15.94], [0.02, 7.42, 18.21], [2.14, 6.17, 7.64], [4.29, 4.94, 7.64], [2.15, 3.71, 9.53], [2.14, 6.18, 11.7], [4.28, 4.95, 11.7], [2.15, 3.72, 13.88], [2.15, 6.19, 16.26], [4.29, 4.96, 15.95], [2.17, 3.69, 18.21], [5.88, 1.43, 30.76], [4.45, 2.25, 28.27], [4.45, 0.61, 25.83], [5.86, 1.45, 23.31], [4.42, 2.31, 20.52], [0.17, 1.43, 30.76], [-1.26, 2.25, 28.27], [7.3, 0.61, 25.83], [0.16, 1.48, 23.43], [-1.26, 2.25, 20.76], [3.02, 1.43, 30.76], [1.59, 2.25, 28.27], [1.59, 0.61, 25.83], [3.03, 1.46, 23.33], [1.54, 2.25, 20.81], [3.02, 6.37, 30.76], [1.59, 7.2, 28.27], [1.59, 5.55, 25.83], [2.98, 6.38, 23.45], [1.62, 7.24, 20.79], [-2.69, 6.37, 30.76], [-4.12, 7.2, 28.27], [4.45, 5.55, 25.83], [-2.66, 6.37, 23.48], [-4.11, 7.2, 21.19], [0.17, 6.37, 30.76], [-1.26, 7.2, 28.27], [-1.26, 5.55, 25.83], [0.17, 6.38, 23.31], [-1.3, 7.24, 20.91], [4.45, 3.9, 30.76], [3.02, 4.72, 28.27], [3.02, 3.08, 25.83], [4.44, 3.89, 23.36], [3.01, 4.78, 20.9], [-1.26, 3.9, 30.76], [-2.69, 4.72, 28.27], [5.88, 3.08, 25.83], [-1.25, 3.9, 23.31], [-2.72, 4.77, 20.97], [1.59, 3.9, 30.76], [0.17, 4.72, 28.27], [0.17, 3.08, 25.83], [1.58, 3.92, 23.3], [0.13, 4.78, 20.49]], "relaxed_positions_A": [[0.0, 2.46, 7.64], [2.14, 1.23, 7.64], [-4.28, 7.42, 9.53], [0.0, 2.47, 11.7], [2.14, 1.24, 11.7], [-0.0, 0.0, 13.93], [-0.01, 2.48, 16.07], [2.13, 1.24, 16.27], [8.52, 0.06, 18.39], [-2.14, 6.17, 7.64], [0.0, 4.94, 7.64], [-2.14, 3.71, 9.53], [-2.14, 6.18, 11.7], [0.0, 4.95, 11.7], [-2.15, 3.71, 13.92], [-2.16, 6.19, 16.11], [-0.01, 4.95, 16.24], [-2.15, 3.69, 18.36], [4.29, 2.46, 7.64], [6.43, 1.23, 7.64], [0.01, 7.42, 9.53], [4.28, 2.47, 11.7], [6.42, 1.24, 11.7], [4.28, 0.01, 13.92], [4.27, 2.48, 16.06], [6.42, 1.24, 16.27], [-0.0, 7.42, 18.35], [2.14, 6.17, 7.64], [4.29, 4.94, 7.64], [2.15, 3.71, 9.53], [2.14, 6.18, 11.7], [4.28, 4.95, 11.7], [2.14, 3.71, 13.92], [2.14, 6.19, 16.08], [4.28, 4.96, 16.29], [2.16, 3.69, 18.33], [5.75, 1.51, 30.8], [4.32, 2.33, 28.3], [4.32, 0.69, 25.86], [5.81, 1.48, 23.36], [4.46, 2.28, 20.55], [0.04, 1.51, 30.8], [-1.39, 2.33, 28.3], [7.18, 0.69, 25.86], [0.11, 1.49, 23.51], [-1.2, 2.22, 20.91], [2.9, 1.51, 30.8], [1.47, 2.33, 28.3], [1.47, 0.69, 25.86], [2.99, 1.48, 23.43], [1.61, 2.19, 20.91], [2.9, 6.45, 30.8], [1.47, 7.28, 28.3], [1.47, 5.63, 25.86], [2.94, 6.41, 23.53], [1.66, 7.19, 20.93], [-2.81, 6.45, 30.8], [-4.24, 7.28, 28.3], [4.32, 5.63, 25.86], [-2.71, 6.4, 23.58], [-4.07, 7.17, 21.29], [0.04, 6.45, 30.8], [-1.39, 7.28, 28.3], [-1.39, 5.63, 25.86], [0.14, 6.41, 23.45], [-1.24, 7.18, 21.09], [4.32, 3.98, 30.8], [2.9, 4.8, 28.3], [2.9, 3.16, 25.86], [4.4, 3.91, 23.46], [3.08, 4.75, 21.0], [-1.39, 3.98, 30.8], [-2.82, 4.8, 28.3], [5.75, 3.16, 25.86], [-1.29, 3.92, 23.46], [-2.66, 4.74, 21.14], [1.47, 3.98, 30.8], [0.04, 4.8, 28.3], [0.04, 3.16, 25.86], [1.54, 3.94, 23.36], [0.19, 4.73, 20.64]], "largest_force_eV_per_A": 0.059}, "run_times": ["structure search with the learned potential PET-MAD and D3 (81 atoms): 100 s on 16 vCPUs (AMD EPYC).", "r²SCAN+rVV10 relaxation of a slab in our DFT code, 2 runs (45 to 81 atoms): 50 to 157 s each on 16 vCPUs (AMD EPYC).", "r²SCAN+rVV10 single point of a slab in our DFT code, 2 runs (45 to 81 atoms): 42 to 212 s each on 16 vCPUs (AMD EPYC, Intel Xeon).", "r²SCAN+rVV10 relaxation of a slab in our DFT code, 3 runs (36 to 81 atoms): 139 to 440 s each on 16 vCPUs (AMD EPYC).", "r²SCAN+rVV10 single point of a slab in our DFT code, 3 runs (36 to 81 atoms): 156 to 1,400 s each on 16 vCPUs (AMD EPYC, Intel Xeon)."]}